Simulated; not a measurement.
{"formula": "RbCu2VS4", "space_group": "Ama2", "property": "Seebeck coefficient against doping and temperature", "of": {"carriers": "electrons"}, "method": {"name": "Boltzmann equation at a constant relaxation time, on r²SCAN's bands with spin–orbit coupling", "program": "The DFT code and BoltzTraP2 26.3.1", "known_error": "In our only tests with gaps over 1 eV in r²SCAN, on three oxides and TiCoSb, whose gaps reach 2.2 eV, it fell short of all 14 measured coefficients, typically by a third. Our checks add no k-points between the lines that a note describes, so a value can occasionally be off by several times what they show, above all where many bands cross near an edge, as in a supercell."}, "notes": ["Each mass is that of one parabolic band with as many electrons and the same conductivity or Seebeck coefficient. Those are of the electrons alone, and count the undoped crystal's own among them.", "The values without an axis are for grains of all orientations side by side.", "While one sign of carrier conducts, the coefficient depends on how the relaxation time changes with energy, and not on its length. The second set of values has scattering in proportion to the density of states, which in doped crystals missed measurements by more, nearly always falling short, and sometimes had the wrong sign.", "Doping only moves the Fermi level in the static crystal's bands, which is crude at 10²¹ per cm³. Phonon drag and polarons are left out, and whether the crystal can be so doped or so heated isn't calculated.", "The remaining notes are on the crystal's structure and ground state.", "r²SCAN puts Cu's and Ag's filled d levels too high, so such a compound's gap is typically 0.6 to 1.1 eV too narrow, and can close."], "caution": "Some of these results are doubtful; see the notes after them.", "values": {"net_doping_per_cm3": [1e+18, 1e+19, 1e+20, 1e+21], "seebeck_coefficient_microvolt_per_K": {"300 K": [-725, -527, -330, -146], "600 K": [-800, -602, -404, -209], "900 K": [-222, -624, -438, -240]}, "seebeck_coefficient_with_scattering_by_density_of_states_microvolt_per_K": {"300 K": [-671, -473, -277, -99], "600 K": [-760, -562, -364, -174], "900 K": [120, -588, -417, -224]}, "seebeck_coefficient_by_axis_microvolt_per_K": {"a": {"300 K": [-779, -581, -385, -199], "600 K": [-846, -648, -450, -251], "900 K": [181, -640, -474, -275]}, "b": {"300 K": [-707, -508, -312, null], "600 K": [-786, -588, -390, -197], "900 K": [-705, -626, -429, -233]}, "c": {"300 K": [-727, -528, -332, -146], "600 K": [-797, -598, -400, -204], "900 K": [-245, -619, -432, -234]}}, "conductivity_over_relaxation_time_1e18_per_ohm_m_s": {"300 K": [0.0055, 0.055, 0.54, 4.9], "600 K": [0.0039, 0.039, 0.39, 3.6], "900 K": [0.0054, 0.031, 0.3, 2.9]}, "conductivity_over_relaxation_time_by_axis_1e18_per_ohm_m_s": {"a": {"300 K": [0.0014, 0.014, 0.14, 1.5], "600 K": [0.0015, 0.015, 0.15, 1.5], "900 K": [0.0039, 0.014, 0.14, 1.4]}, "b": {"300 K": [0.0048, 0.048, 0.47, null], "600 K": [0.003, 0.03, 0.3, 2.6], "900 K": [0.0028, 0.022, 0.22, 2.0]}, "c": {"300 K": [0.01, 0.1, 1.0, 9.3], "600 K": [0.0074, 0.074, 0.73, 6.7], "900 K": [0.0097, 0.056, 0.55, 5.2]}}, "undoped_seebeck_coefficient_microvolt_per_K": {"600 K": 607, "900 K": 465}, "undoped_seebeck_coefficient_with_scattering_by_density_of_states_microvolt_per_K": {"600 K": 885, "900 K": 635}, "undoped_seebeck_coefficient_by_axis_microvolt_per_K": {"a": {"600 K": 997, "900 K": 690}, "b": {"600 K": null, "900 K": null}, "c": {"600 K": 568, "900 K": 444}}, "undoped_conductivity_over_relaxation_time_1e18_per_ohm_m_s": {"600 K": 6e-05, "900 K": 0.0061}, "undoped_conductivity_over_relaxation_time_by_axis_1e18_per_ohm_m_s": {"a": {"600 K": 5.8e-05, "900 K": 0.0063}, "b": {"600 K": 1.7e-05, "900 K": 0.0014}, "c": {"600 K": 0.00011, "900 K": 0.011}}, "undoped_carriers_of_each_sign_per_cm3": {"600 K": 3800000000000000.0, "900 K": 4.6e+17}, "fermi_level_above_the_conduction_band_bottom_eV": {"300 K": [-0.16, -0.1, -0.04, 0.04], "600 K": [-0.37, -0.25, -0.14, -0.01], "900 K": [-0.6, -0.43, -0.25, -0.06]}, "conductivity_mass_in_electron_masses": {"300 K": [5.1, 5.1, 5.2, 5.8], "600 K": [7.1, 7.1, 7.2, 7.8], "900 K": [9.2, 9.3, 9.3, 9.9]}, "seebeck_mass_in_electron_masses": {"300 K": [6.0, 6.0, 6.0, 5.9], "600 K": [5.4, 5.4, 5.4, 5.2], "900 K": [4.7, 4.7, 4.7, 4.5]}, "highest_power_factor_over_relaxation_time_1e10_W_per_m_K2_s": {"300 K": 11, "600 K": 16, "900 K": 17}, "doping_at_that_power_factor_per_cm3": {"300 K": 8e+20, "600 K": 1e+21, "900 K": 1e+21}, "seebeck_coefficient_at_that_power_factor_microvolt_per_K": {"300 K": -166, "600 K": -209, "900 K": -240}, "gap_of_these_bands_eV": 1.27}, "structure": {"cell": {"a": 7.404, "b": 18.397, "c": 5.391}, "sites": [["Rb", "4b", 0.25, 0.1826, 0], ["Cu", "4a", 0, 0, 0.2629], ["Cu", "4b", 0.25, 0.396, 0.2464], ["V", "4b", 0.25, 0.3934, 0.7468], ["S", "4b", 0.25, 0.2991, 0.5096], ["S", "4b", 0.25, 0.4927, 0.5137], ["S", "8c", 0.0095, 0.3942, 0.9814]], "relaxed_in": "r²SCAN", "starting_structure": "a measured one from the Crystallography Open Database"}, "ground_state": {"method": "r²SCAN", "program": "dft", "energy_above_hull_meV_per_atom": 0, "magnetic_order": "none"}, "notes_on_the_results": {"notes": ["The undoped crystal's own electrons and holes change the coefficient by 10 μV/K or more up to 10¹⁹ per cm³ at 900 K, and the second set's often at heavier doping and lower temperature too. Those values hang on the gap, and on giving electrons and holes the same relaxation time. r²SCAN usually makes a gap too narrow.", "The electrons are so heavy that they may hop rather than move in bands, which the calculation assumes.", "The bands have a gap of 1.27 eV, against a gap of 1.28 eV without spin–orbit coupling.", "Within 0.3 eV of their bottom, the conduction bands have minima at Γ (one valley), at the zone-boundary point k = (0.5, 0, 0) (one valley, 0.05 eV higher), at Γ (one valley, in one spin–orbit branch, 0.06 eV higher), at the zone-boundary point k = (0, 1, 0) (one valley, 0.14 eV higher) and further off at other points. Here k is in the reciprocal axes of the conventional cell. Valleys with a barrier of under 15 meV between them count as one. Where the coupling parts the spins, a valley that is named for a point may lie beside it. Where two bands cross, the interpolation can make the crossing look like a valley.", "The sums count the calculated bands' states within 1.2 eV of the band edges, with BoltzTraP2's limit on the Fermi function's argument (fd._FD_XMAX) set to 60. For the second set, our script finds the mean squared velocity at each energy in bins of 0.005 meV, on up to eight randomly shifted k-meshes.", "BoltzTraP2 interpolated the bands from 262 k-points that symmetry leaves distinct, and misses further points near the edges by about 2 meV. The crystal's lattice planes lie up to 9.2 Å apart, so each k-point near a band edge was put on a line of 12 across the zone, at right angles to those planes. As a check, the sums were repeated with lines of half as many, and with a Fourier series that is smoother from one line to the next, each time with other random shifts. That changes the given tables of Seebeck coefficients and conductivities by 5% or less, with a coefficient's size taken as at least 86 μV/K and at most 500. Any that it changes by over 5%, or doesn't give, is null, as is an axis's coefficient wherever its conductivity is. So is any mass or power factor that rests on one, or itself changes by over 10%, or whose best doping isn't settled.", "The undoped values hang on the gap, and the coefficient above all on the assumption that electrons and holes have the same relaxation time. At 600 K they hold only for a perfect crystal, since a real one's defects can outnumber so few carriers. At 300 K so few carriers cross the gap that they aren't given.", "The highest power factor is sought among the dopings of 10¹⁷ to 10²¹ per cm³ that give the coefficient the carriers' own sign, and leave the Fermi level within 0.5 eV of the gap. At 600 and 900 K it is still rising at one of those limits."]}, "run_times": {"this_property": ["r²SCAN+SOC single point with band energies, 2 runs (16 atoms, 36 k-points): 28 s (bands at 30 k-points) and 81 s (bands at 127 k-points) on 16 vCPUs (AMD EPYC).", "r²SCAN+SOC single point with band energies (16 atoms, 36 k-points, bands at 151 k-points): 2.4 min on 16 vCPUs (Intel Xeon).", "BoltzTraP2, band interpolation and Boltzmann transport, 3 runs (16 atoms, 34 bands): from 13 s (262 irreducible k-points) to 18 s (136 irreducible k-points) on 4 vCPUs (AMD EPYC), summing to 46 s.", "BoltzTraP2, band interpolation and search for valleys (16 atoms, 34 bands, 117 irreducible k-points): 2 s on 4 vCPUs (Intel Xeon).", "Together these used 70 vCPU-minutes."]}}